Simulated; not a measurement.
{"formula": "C8H7O9Tb", "space_group": "P-1", "property": "orbital make-up of the electronic states", "method": {"name": "r²SCAN+rVV10, with Löwdin's projections of the states", "program": "our DFT code", "known_error": "In our tests on 61 crystals, our DFT code and VASP agreed within 0.05 eV on a centre and 1 point on a share nine times in ten, but another choice of orbitals often changes a share by 10 to 60% of itself, and typically moves a centre by 0.1 eV, or by 0.3 for an early metal's d and 0.7 for a metal's p."}, "notes": ["Our DFT code projects the states on free atoms' orbitals, made orthogonal by Löwdin's method, and our own script averages over energy, so counts and shares are approximate.", "A shell's centre is the mean energy of the middle 80% of its filled states, over all its element's atoms, and its marks are the means around their 10% and 90% points. Its count includes its share of the bonds, so a formally empty shell has one too.", "What a shell has below the lowest energy that is counted, as in the 2s bands of N, O and F, is left out, so its count can be short.", "Energies are from the valence-band top, and states are counted down to −12 eV. A shell may have gaps between its marks, so its centre is a mean and needn't be a level. Weight in a distant band can pull a mark far out, and the centre too.", "The shares of the highest filled and the lowest empty state are means over any states that are degenerate with them. Those within 0.3 eV can differ, since a flatter band nearby can outweigh that state.", "The rest of the states lies in shells that aren't named, such as most elements' outer s, or in no orbital, as between the atoms. Most metals' empty p shells aren't projected on, so their neighbours' counts and shares take in part of that weight.", "The d shell of Tb is wide enough to take in part of the neighbours' states, so its weight in the filled states can be too high.", "The remaining notes are on the crystal's structure and ground state.", "Tb is calculated as trivalent, with its 4f electrons held in the core, so their moment and levels are left out. Its PAW file is pslibrary's, regenerated with an added f projector that was set by agreement with VASP.", "Tb's filled 4f level can really lie above the anions' bands, and narrow the gap greatly.", "The gap in r²SCAN+rVV10 is usually too narrow, unless a real 4f level lies inside it."], "structure": {"cell": {"a": 6.96, "b": 7.861, "c": 9.117, "alpha": 68.09, "beta": 86.18, "gamma": 83.62}, "sites": [["Tb", "2i", 0.2426, 0.0097, 0.3667], ["H", "2i", 0.0481, 0.6767, 0.2424], ["H", "2i", 0.2366, 0.7005, 0.0349], ["H", "2i", 0.2553, 0.4669, 0.8983], ["H", "2i", 0.3278, 0.0824, 0.8646], ["H", "2i", 0.3628, 0.4377, 0.581], ["H", "2i", 0.4165, 0.3533, 0.1753], ["H", "2i", 0.5703, 0.2254, 0.2878], ["C", "2i", 0.035, 0.2014, 1.0016], ["C", "2i", 0.0805, 0.2912, 0.828], ["C", "2i", 0.1162, 0.6499, 0.6915], ["C", "2i", 0.202, 0.4591, 0.7909], ["C", "2i", 0.2291, 0.1196, 0.6408], ["C", "2i", 0.2533, 0.1928, 0.7672], ["C", "2i", 0.3605, 0.3704, 0.7098], ["C", "2i", 0.4365, 0.6662, 0.2326], ["O", "2i", 0.0601, 0.3048, 0.2949], ["O", "2i", 0.0677, 0.0841, 0.6105], ["O", "2i", 0.1405, 0.777, 0.9458], ["O", "2i", 0.165, 0.1141, 0.0931], ["O", "2i", 0.2384, 0.7524, 0.601], ["O", "2i", 0.3236, 0.7754, 0.2766], ["O", "2i", 0.38, 0.0982, 0.5609], ["O", "2i", 0.3903, 0.5942, 0.1389], ["O", "2i", 0.4632, 0.2231, 0.2242]], "relaxed_in": "r²SCAN+rVV10", "starting_structure": "a measured one from the Crystallography Open Database"}, "values": {"filled_shells": {"Tb 5d": {"electrons_per_atom": 1.2, "centre_eV": -4.08, "lower_mark_eV": -7.4, "upper_mark_eV": -1.0}, "H 1s": {"electrons_per_atom": 0.5, "centre_eV": -5.49, "lower_mark_eV": -8.8, "upper_mark_eV": -2.0}, "C 2p": {"electrons_per_atom": 2.2, "centre_eV": -4.8, "lower_mark_eV": -8.6, "upper_mark_eV": -1.3}, "O 2p": {"electrons_per_atom": 4.7, "centre_eV": -3.2, "lower_mark_eV": -7.3, "upper_mark_eV": -0.6}}, "shares_within_0.3_eV_of_the_valence_band_top_percent": {"O 2p": 76, "C 2p": 19, "H 1s": 1, "Tb 5d": 1, "the rest": 3}, "shares_within_0.3_eV_of_the_conduction_band_bottom_percent": {"C 2p": 54, "O 2p": 28, "Tb 5d": 6, "H 1s": 4, "the rest": 7}, "shares_of_the_highest_filled_state_percent": {"O 2p": 74, "C 2p": 20, "H 1s": 2, "the rest": 3}, "shares_of_the_lowest_empty_state_percent": {"C 2p": 52, "O 2p": 27, "Tb 5d": 9, "H 1s": 5, "the rest": 7}}, "ground_state": {"method": "r²SCAN+rVV10", "program": "our DFT code", "energy_above_hull_meV_per_atom": 125, "magnetic_order_without_4f_moments": "none"}, "run_times": {"this_property": ["Our DFT code, r²SCAN+rVV10 single point with density of states (50 atoms, 48 k-points, 448-point k-mesh for the density of states): 3.1 min on 16 vCPUs (AMD EPYC)."]}}